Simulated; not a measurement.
{"formula": "Sr2Zr7O16", "space_group": "R-3", "property": "relaxed structure and formation energy", "method": {"name": "r²SCAN", "program": "dft", "known_error": "On oxides and halides in our tests, it missed measured formation enthalpies by 0.07 eV per atom and volumes by 1% on average. Its competing phases and elements may have used one too. Put on one zero, their energies agreed within 0.13 meV per atom in nine of ten, but about one magnetic run in fifty ended in another state."}, "notes": ["A learned potential took the relaxation's first steps, and DFT finished it. No distortion of lower symmetry was looked for, except any that an order of spins or orbitals brings, so the crystal may be unstable against one.", "The hull is built from a list of measured and predicted phases of these elements, in the same method. Most of those were relaxed by a learned potential and then loosely by DFT, which in a few left the potential's cell as it was.", "In our tests the cohesive energies of 22 transition metals missed by 0.4 eV per atom on average, and a compound carries its elements' errors in proportion.", "A label such as Zr1 counts that element's sites, in the structure's order.", "The formation energy is relative to fcc Sr (ferromagnetic in r²SCAN, unlike the real metal; the moments lower that metal by about 8 meV per Sr atom), ω-Zr (lower in r²SCAN than its usual form) and O₂ molecules.", "Our list of phases has no other structure of this formula, so none was compared.", "The relaxed crystal is itself among the listed phases, one from the Materials Project.", "The gap in r²SCAN is typically 20 to 30% too narrow, by our tests."], "values": {"formation_energy_eV_per_atom": -3.687, "energy_above_hull_meV_per_atom": 0, "cohesive_energy_eV_per_atom": 7.24, "band_gap_eV": 4.58, "gap_is_direct": false, "least_direct_gap_eV": 4.73, "density_g_per_cm3": 5.57, "volume_Å3_per_atom": 12.76, "magnetic_order": "none", "dimensions_of_bonding": 3, "is_polar": false, "nearest_neighbours_Å": {"Zr–O": 2.04, "Sr–O": 2.54}, "neighbours": {"Sr": "8 O at 2.54 to 2.62 Å", "Zr1": "6 O at 2.11 Å [ZrO₆ octahedron, angles 86 to 94°]", "Zr2": "7 O at 2.04 to 2.30 Å", "O1": "3 Zr at 2.08 Å and 1 Sr at 2.60 Å", "O2": "3 Zr at 2.11 Å and 1 Sr at 2.54 Å", "O3": "2 Zr at 2.04 and 2.11 Å (140° apart) and 2 Sr at 2.58 and 2.62 Å", "O4": "4 Zr at 2.17 to 2.30 Å"}, "shortest_distances_of_other_pairs_Å": {"Zr–Zr": 3.44, "Sr–Zr": 3.69, "Sr–Sr": 3.7}, "lowest_mixture_of_other_formulas": [{"formula": "ZrO2", "space_group": "P2_1/c", "share_of_atoms": 0.6, "formation_energy_eV_per_atom": -3.742, "structure_is_from": "the Materials Project"}, {"formula": "SrZrO3", "space_group": "Pnma", "share_of_atoms": 0.4, "formation_energy_eV_per_atom": -3.592, "structure_is_from": "the Materials Project"}], "energy_above_that_mixture_meV_per_atom": -5}, "structure": {"cell": {"a": 6.417, "c": 26.833}, "sites": [["Sr", "6c", 0, 0, 0.3335], ["Zr", "3a", 0, 0, 0], ["Zr", "18f", 0.0015, 0.3715, 0.885], ["O", "6c", 0, 0, 0.2367], ["O", "6c", 0, 0, 0.4283], ["O", "18f", 0.0057, 0.2802, 0.9577], ["O", "18f", 0.0135, 0.2898, 0.1367]], "relaxed_in": "r²SCAN", "before_relaxation": {"source": "a calculated one from the Materials Project", "space_group": "R-3", "cell": {"a": 6.418, "c": 26.858}, "sites": [["Sr", "6c", 0, 0, 0.3335], ["Zr", "3a", 0, 0, 0], ["Zr", "18f", 0.0016, 0.3714, 0.8849], ["O", "6c", 0, 0, 0.2366], ["O", "6c", 0, 0, 0.4284], ["O", "18f", 0.0059, 0.2801, 0.9577], ["O", "18f", 0.0133, 0.2894, 0.1367]]}}, "notes_on_the_results": {"notes": ["Through its 8 O, Sr shares edges with 3 Sr and 9 Zr. Through its 6 O, Zr1 shares edges with 6 Sr, and corners with 6 Zr (Zr–O–Zr 140°). Through its 7 O, Zr2 shares edges with 2 Sr and 7 Zr, and corners with 3 Zr.", "No moments survive from a start with parallel spins.", "The band gap is indirect, from the zone-boundary point k = (0, 0, 1.5) to a point near k = (0.57, −0.38, 1.17). The least direct gap lies at a point near k = (0.05, 0.15, 1.11). Here k is in the reciprocal axes of the conventional cell."]}, "run_times": {"relaxation_and_ground_state": ["The learned potential PET-MAD, first guess at the structure, which DFT may not use (25 atoms): 16 s on 4 vCPUs (AMD EPYC).", "r²SCAN single point (25 atoms, 32 k-points, spin-polarised): 13 s on 4 vCPUs (AMD EPYC).", "r²SCAN single point (25 atoms, 196 k-points): 14 s on 16 vCPUs (AMD EPYC).", "r²SCAN relaxation (25 atoms, 32 k-points, 5 steps): 7 s on 16 vCPUs (AMD EPYC).", "r²SCAN single point with band energies, 2 runs (25 atoms, 32 k-points): 8 s (bands at 51 k-points) and 12 s (bands at 41 k-points) on 16 vCPUs (AMD EPYC).", "r²SCAN single point with band energies (25 atoms, 32 k-points, bands at 15 k-points): 14 s on 4 vCPUs (AMD EPYC).", "Together these used 14 vCPU-minutes."]}}